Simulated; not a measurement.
{"formula": "CaBi2O4", "space_group": "R3m", "property": "band gap", "method": {"name": "HSE06, without phonons or spin–orbit coupling, but for the values that name the coupling", "program": "dft", "known_error": "In our tests on 56 compounds of Tl, Pb or Bi, HSE06 without spin–orbit coupling missed the measured gap by 0.5 eV on average, and was usually too wide."}, "notes": ["HSE06's band edges were sought on its k-mesh, at points where the ground state's bands lie at or near their edges, and where its own levels pointed to a narrower gap. So a place that symmetry doesn't fix is usually taken from those bands, and is only rough.", "The change that spin–orbit coupling makes to the gap is from HSE06 made self-consistent with it.", "In our tests on 16 gaps under 4 eV, HSE06 with the coupling was 0.2 eV narrower than measured on average, and it can be 1 eV narrower in an ionic crystal.", "Coordinates of k are in the reciprocal axes of the conventional cell."], "values": {"band_gap_eV": 2.32, "gap_type": "indirect", "valence_top_at": "near k = (0.4, 0.2, 0.5)", "conduction_bottom_at": "Γ", "least_direct_gap_eV": 2.92, "least_direct_gap_at": "Γ", "band_gap_with_spin_orbit_eV": 1.96, "least_direct_gap_with_spin_orbit_eV": 2.56}, "structure": {"cell": {"a": 7.008, "c": 17.048}, "sites": [["Ca", "3a", 0, 0, 0], ["Ca", "3a", 0, 0, 0.3758], ["Bi", "3a", 0, 0, 0.6188], ["Bi", "9b", 0.1683, 0.8317, 0.8306], ["O", "3a", 0, 0, 0.2381], ["O", "3a", 0, 0, 0.7474], ["O", "9b", 0.1536, 0.8464, 0.0891], ["O", "9b", 0.1787, 0.8213, 0.5831]], "relaxed_in": "r²SCAN", "starting_structure": "a calculated one from the Materials Project"}, "ground_state": {"method": "r²SCAN", "program": "dft", "energy_above_hull_meV_per_atom": 148, "band_gap_eV": 1.79, "band_gap_with_spin_orbit_eV": 1.47, "magnetic_order": "none"}, "notes_on_the_results": {"notes": ["The remaining notes are on the crystal's structure and ground state.", "The crystal lies 148 meV per atom above another structure of this formula, one from the Materials Project in space group C2/c."]}, "run_times": {"this_property": ["HSE06 single point with band energies, 2 runs (14 atoms, bands at 3 k-points): 17 s (16 k-points) and 26 s (50 k-points) on 16 vCPUs (AMD EPYC).", "HSE06+SOC single point with band energies (14 atoms, 16 k-points, bands at 3 k-points): 3.1 min on 16 vCPUs (AMD EPYC).", "Together these used 61 vCPU-minutes."]}}